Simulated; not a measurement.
{"material": "La2Au", "space_group": "Pnma (62)", "method": "Plane-wave PAW DFT in our DFT code, on a perfect, fully ordered crystal, which may really be disordered, or stable only at another pressure or temperature. The main method, r²SCAN, relaxed it at 0 K within its space group, and searched its primitive cell for a lower electronic or magnetic state. Its Fermi surface is in r²SCAN, PBEsol, LAK (the meta-GGA of Lebeda, Aschebrock and Kümmel), HSE06 and r²SCAN with spin–orbit coupling, all from that structure and any moments, with no further search. Spin–orbit coupling is left out unless it's named. The interpolated bands were cut into sheets at a row of energies, for a thermal mean at 295 K, and Chambers's formula was summed over the electrons' semiclassical orbits on them, without magnetic breakdown. Except in any section on phonons, the scattering isn't calculated. Every state is assumed to have either the same mean free path λ or the same relaxation time, whose size then cancels from the weak-field Hall coefficient. In PBEsol and r²SCAN with spin–orbit coupling the sheets are the program's coarser ones, since the run with the usual ones failed. The Hall tensors for assumed scattering in PBEsol and r²SCAN with spin–orbit coupling, at 295 K, and any bands' parts of them, come instead from further runs, in which our own code summed the weak-field limit of Chambers's formula over the sheets' triangles, with no orbits. Those sheets were cut at the usual accuracy, though in PBEsol and r²SCAN with spin–orbit coupling without the program's optional refinement.", "definitions": "The Hall tensor R is that of E = (R B) × J, and is negative for electrons. Its mean is a third of its trace. The Hall density is 1/|eR|, from that mean, and counts the carriers only for a single round pocket. ρλ is the resistivity times an equal path, and its mean is that of the mean conductivity. The Hall mobility is the size of the mean R over the mean resistivity, so in an anisotropic metal it mixes directions. It's left out where the anisotropy is extreme, or puts it above the mobility for every choice of axes. The ballistic conductance is per area of the named plane. x lies along a, y in the plane of a and b, and z at right angles to both.", "tests": "Our tests, as shares of a Hall tensor's largest component (or of 0.5e-10 m³/C, if that is more), for assumed scattering: in the main method, finer meshes and sheets moved about 4,000 metals' tensors at 0 K by a median 0.3%, about one in 100 by over 10%, and the worst by 56%. Our own sum over the triangles stands in for the orbits where the usual sheets failed, where ρλ differs over tenfold between directions, or where the tensors at 0 and 295 K lie very far apart. In PBEsol, VASP with BoltzTraP2 repeated 131 cells of up to 8 atoms within a median 2.5% for equal paths and 5% for equal times, though a tenth were over about 20% off, and the worst 73%. The finer settings moved the mean transverse magnetoresistance at 100 T nm by a median 0.3% of itself and up to 20%, where it's over 0.001%. HSE06's k-mesh is twice as coarse as the others', and neither it nor the phonons' meshes were tested.", "lab_check": "Our Hall coefficients missed their lab check, which was fixed beforehand for equal paths. In 15 nonmagnetic compounds at room temperature, two of them silicides and none an aluminide, the main method's differed from the measured ones by a median 59%, with one sign wrong, and 5 of 14 elements' signs were wrong too. For equal times the compounds' differed by 57%, with no sign wrong. With the phonons' own scattering they differed by 39%, with no sign wrong, in the 14 that gave a value. Most of the measurements are of films or were read off figures, and three doubtful ones were left out. Other studies of three of our worst misses, which we looked for only afterwards, differ from those used by up to tenfold and lie nearer to ours, so these figures may overstate our errors up to twofold.", "series": ["The Au–La system: Hall coefficients", "Crystals in Pnma with 4 Au and 4+4 X in the primitive cell: Hall coefficients"], "doubts": ["Some of these results are doubtful; see the notes after them."], "with_the_phonons'_scattering": "Its phonons weren't calculated, so its stability is unchecked too.", "Hall_coefficient_at_295_K_for_assumed_scattering_1e-10_m3_C": {"r²SCAN": {"equal_mean_free_paths": {"field along a": 1.19, "field along b": 6.06, "field along c": -0.472, "mean": 2.26}, "equal_relaxation_times": {"field along a": 2.48, "field along b": 5.86, "field along c": 0.213, "mean": 2.85}}, "PBEsol": {"equal_mean_free_paths": {"field along a": 1.09, "field along b": 5.66, "field along c": -0.253, "mean": 2.17}, "equal_relaxation_times": {"field along a": 1.33, "field along b": 4.62, "field along c": 0.581, "mean": 2.18}}, "LAK": {"equal_mean_free_paths": {"field along a": 0.954, "field along b": 6.61, "field along c": -0.377, "mean": 2.4}, "equal_relaxation_times": {"field along a": 1.99, "field along b": 6.3, "field along c": 0.187, "mean": 2.82}}, "HSE06": {"equal_mean_free_paths": {"field along a": 1.66, "field along b": 7.14, "field along c": -0.194, "mean": 2.87}, "equal_relaxation_times": {"field along a": 3.13, "field along b": 6.03, "field along c": 0.414, "mean": 3.19}}, "r²SCAN with spin–orbit coupling": {"equal_mean_free_paths": {"field along a": 3.85, "field along b": 7.15, "field along c": -0.785, "mean": 3.4}, "equal_relaxation_times": {"field along a": 5.16, "field along b": 8.57, "field along c": 0.857, "mean": 4.86}}}, "its_mean_for_equal_paths": {"sign": "All 5 methods with a value have it positive, though they share that assumption.", "range_across_methods_1e-10_m3_C": 1.23, "as_percent_of_their_mean_size": 47.0}, "from_that_mean": {"r²SCAN": {"sign": "as of holes", "Hall_density_1e22_per_cm3": 2.76, "Hall_density_per_atom": 0.845, "Hall_mobility_for_each_nm_of_path_cm2_V_s": 1.09}, "PBEsol": {"sign": "as of holes", "Hall_density_1e22_per_cm3": 2.88, "Hall_density_per_atom": 0.882, "Hall_mobility_for_each_nm_of_path_cm2_V_s": 1.03}, "LAK": {"sign": "as of holes", "Hall_density_1e22_per_cm3": 2.61, "Hall_density_per_atom": 0.798, "Hall_mobility_for_each_nm_of_path_cm2_V_s": 1.15}, "HSE06": {"sign": "as of holes", "Hall_density_1e22_per_cm3": 2.18, "Hall_density_per_atom": 0.666, "Hall_mobility_for_each_nm_of_path_cm2_V_s": 1.37}, "r²SCAN with spin–orbit coupling": {"sign": "as of holes", "Hall_density_1e22_per_cm3": 1.83, "Hall_density_per_atom": 0.561, "Hall_mobility_for_each_nm_of_path_cm2_V_s": 1.49}}, "by_band_in_r²SCAN_for_equal_paths": {"about": "The bands near the Fermi level, upwards in energy, but for those with next to no part. Two that a screw axis sticks together on a face of the zone count as one.", "bands": [{"percent_of_the_conductivity": 4.5, "part_of_the_mean_Hall_coefficient_1e-10_m3_C": 1.68}, {"percent_of_the_conductivity": 51.6, "part_of_the_mean_Hall_coefficient_1e-10_m3_C": 2.93}, {"percent_of_the_conductivity": 43.9, "part_of_the_mean_Hall_coefficient_1e-10_m3_C": -2.35}]}, "magnetoresistance": {"about": "The rise of the resistivity in a field, in % and to no finer than 0.001, for equal paths. It depends only on the field times the path. A mean is over fields and currents along x, y and z. These values have no lab check.", "transverse_mean": {"r²SCAN": {"100 T nm": 2.5, "1000 T nm": 56.0}, "PBEsol": {"100 T nm": 3.0, "1000 T nm": 62.0}, "LAK": {"100 T nm": 2.3, "1000 T nm": 53.0}, "HSE06": {"100 T nm": 2.1, "1000 T nm": 52.0}, "r²SCAN with spin–orbit coupling": {"100 T nm": 2.8, "1000 T nm": 69.0}}, "longitudinal_mean": {"r²SCAN": {"100 T nm": 1.3, "1000 T nm": 20.0}, "PBEsol": {"100 T nm": 1.4, "1000 T nm": 20.0}, "LAK": {"100 T nm": 1.3, "1000 T nm": 20.0}, "HSE06": {"100 T nm": 1.1, "1000 T nm": 17.0}, "r²SCAN with spin–orbit coupling": {"100 T nm": 0.8, "1000 T nm": 12.0}}, "in_r²SCAN_at_100_T_nm": {"field along x": {"current along x": 0.82, "current along y": 0.8, "current along z": 4.6}, "field along y": {"current along x": 1.1, "current along y": 0.62, "current along z": 3.8}, "field along z": {"current along x": 2.7, "current along y": 1.7, "current along z": 2.4}}}, "Fermi_surface": {"r²SCAN": {"rho_lambda_1e-16_ohm_m2": {"along a": 18.1, "along b": 16.2, "along c": 36.4, "mean": 20.8}, "mean_speed_1e5_m_s": 3.38, "ballistic_conductance_1e15_S_m2": {"(001)": 0.251, "(100)": 0.384, "(010)": 0.406, "(110)": 0.417, "(101)": 0.348, "(011)": 0.387, "(111)": 0.396}}, "PBEsol": {"rho_lambda_1e-16_ohm_m2": {"along a": 18.3, "along b": 16.4, "along c": 36.2, "mean": 21.0}, "mean_speed_1e5_m_s": 2.98, "ballistic_conductance_1e15_S_m2": {"(001)": 0.248, "(100)": 0.374, "(010)": 0.4, "(110)": 0.412, "(101)": 0.345, "(011)": 0.382, "(111)": 0.392}}, "LAK": {"rho_lambda_1e-16_ohm_m2": {"along a": 17.9, "along b": 16.2, "along c": 37.6, "mean": 20.8}, "mean_speed_1e5_m_s": 3.47, "ballistic_conductance_1e15_S_m2": {"(001)": 0.246, "(100)": 0.387, "(010)": 0.405, "(110)": 0.418, "(101)": 0.347, "(011)": 0.386, "(111)": 0.396}}, "HSE06": {"rho_lambda_1e-16_ohm_m2": {"along a": 18.2, "along b": 16.2, "along c": 37.8, "mean": 20.9}, "mean_speed_1e5_m_s": 4.03, "ballistic_conductance_1e15_S_m2": {"(001)": 0.242, "(100)": 0.381, "(010)": 0.404, "(110)": 0.415, "(101)": 0.344, "(011)": 0.386, "(111)": 0.394}}, "r²SCAN with spin–orbit coupling": {"rho_lambda_1e-16_ohm_m2": {"along a": 19.9, "along b": 16.5, "along c": 48.3, "mean": 22.8}, "mean_speed_1e5_m_s": 3.09, "ballistic_conductance_1e15_S_m2": {"(001)": 0.204, "(100)": 0.342, "(010)": 0.382, "(110)": 0.395, "(101)": 0.303, "(011)": 0.36, "(111)": 0.371}}}, "at_0_K": {"Hall_coefficient_1e-10_m3_C": {"r²SCAN": {"equal_mean_free_paths": {"field along a": 0.984, "field along b": 8.1, "field along c": -0.389, "mean": 2.9}, "equal_relaxation_times": {"field along a": 2.38, "field along b": 7.01, "field along c": 0.086, "mean": 3.16}}}, "largest_change_of_a_component_with_finer_meshes_and_sheets_in_r²SCAN": {"equal_mean_free_paths": {"1e-10_m3_C": 0.032, "percent_of_the_largest_component": 0.4}, "equal_relaxation_times": {"1e-10_m3_C": 0.038, "percent_of_the_largest_component": 0.5}}}, "copper_calculated_likewise": {"Hall_coefficient_at_295_K_1e-10_m3_C": {"with_the_phonons'_scattering": {"r²SCAN": -0.399, "PBEsol": -0.389, "RPBE": -0.477}, "equal_mean_free_paths": {"r²SCAN": -0.357, "PBEsol": -0.358, "LAK": -0.35, "HSE06": -0.375}, "equal_relaxation_times": {"r²SCAN": -0.452, "PBEsol": -0.453, "LAK": -0.444, "HSE06": -0.472}}, "transverse_magnetoresistance_at_100_T_nm_percent": {"r²SCAN": 0.027, "PBEsol": 0.027, "LAK": 0.027, "HSE06": 0.028}}, "structure_in_r²SCAN": {"conventional_cell": {"lengths_A": [7.4767, 5.1777, 9.4935], "angles_deg": [90.0, 90.0, 90.0]}, "primitive_vectors_A": [[7.4767, 0.0, 0.0], [0.0, 5.1777, 0.0], [0.0, 0.0, 9.4935]], "fractional_sites": [["La", 0.0011, 0.25, 0.1726], ["La", 0.4989, 0.75, 0.6726], ["La", 0.9989, 0.75, 0.8274], ["La", 0.5011, 0.25, 0.3274], ["La", 0.1497, 0.25, 0.5919], ["La", 0.3503, 0.75, 0.0919], ["La", 0.8503, 0.75, 0.4081], ["La", 0.6497, 0.25, 0.9081], ["Au", 0.2417, 0.25, 0.9085], ["Au", 0.2583, 0.75, 0.4085], ["Au", 0.7583, 0.75, 0.0915], ["Au", 0.7417, 0.25, 0.5915]]}, "notes_on_the_results": {"doubts": ["In HSE06 the program warned of a possible lower state, with a gap or unpaired spins, though true metals can get that warning too. None was searched for.", "For a field along at least one axis, the Hall coefficient's sign depends on the scattering.", "In r²SCAN its ρλ differs 2.2-fold between directions, so a polycrystal's Hall coefficient can lie far from this mean."]}, "run_times": ["r²SCAN relaxation of the crystal, with a search for lower electronic states, in our DFT code (12 atoms): 303 s on 32 vCPUs (AMD EPYC).", "r²SCAN Fermi sheets at 295 K, with their orbits in a magnetic field, in our DFT code (12 atoms): 758 s on 16 vCPUs (Intel Xeon).", "r²SCAN Fermi sheets at 0 K, with their orbits in a magnetic field, in our DFT code, 2 runs (12 atoms): 55 to 341 s each on 16 vCPUs (AMD EPYC, Intel Xeon).", "PBEsol Fermi sheets at 295 K, with their orbits in a magnetic field, in our DFT code, in which at least one calculation stopped for want of memory: 859 s on 16 vCPUs (Intel Xeon).", "PBEsol Fermi sheets at 295 K, with their orbits in a magnetic field, in our DFT code (12 atoms): 106 s on 16 vCPUs (AMD EPYC).", "LAK Fermi sheets at 295 K, with their orbits in a magnetic field, in our DFT code (12 atoms): 531 s on 16 vCPUs (Intel Xeon).", "HSE06 Fermi sheets at 295 K, with their orbits in a magnetic field, in our DFT code (12 atoms): 752 s on 16 vCPUs (Intel Xeon).", "r²SCAN with spin–orbit coupling Fermi sheets at 295 K, with their orbits in a magnetic field, in our DFT code, in which at least one calculation stopped for want of memory: 870 s on 16 vCPUs (Intel Xeon).", "r²SCAN with spin–orbit coupling Fermi sheets at 295 K, with their orbits in a magnetic field, in our DFT code (12 atoms): 194 s on 16 vCPUs (Intel Xeon).", "PBEsol Fermi sheets at 295 K, for the sum over their triangles, in our DFT code (12 atoms): 64 s on 16 vCPUs (AMD EPYC).", "r²SCAN with spin–orbit coupling Fermi sheets at 295 K, for the sum over their triangles, in our DFT code (12 atoms): 214 s on 16 vCPUs (AMD EPYC)."]}